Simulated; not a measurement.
{"material": "Fddd TiGe₂(111) on P6₃/mmc Cr₂AlC(0001)", "family": "joints between two conductors", "design": {"substrate": "Cr2AlC", "film": "TiGe2", "fit": 1}, "method": "One abrupt interface between two stoichiometric slabs in vacuum, at 0 K, with the film strained to the substrate. Indices are on the axes of each space group's standard setting. Each crystal was relaxed beforehand in r²SCAN+rVV10 in VASP. The learned potential PET-MAD ranked its faces and endings, and with D3 chose the arrangement, and but for magnetic metals and some other magnets set the film's thinning and inner displacements and each slab's far face, which DFT holds as they are. r²SCAN+rVV10 in our DFT code (PAW, 480 eV, dipole correction) relaxed up to 6 Å on each side of the interface, and the same atoms of each slab alone, for up to three pairs of endings. The values are those of the pair with the highest work of separation less the cost of its two cuts, which is the potential's less what the bare slabs gain in DFT.", "check_against_measurements": {"summary": "The works were compared with published values for 30 pairs. The 6 pairs of solid elements, whose values rest on estimated surface energies, were 0.27 J/m² off (root mean square), but the 24 of a metal on a carbide, nitride or boride, mostly measured as liquid drops and then raised by 28% (the median by which the solid metals' calculated surface energies exceed their liquids' measured surface tensions), were 1.3 J/m² too high on average, and their differences hardly beat predicting none (1.15 against 1.26 J/m²). The work functions of 41 faces, nearly all of elements, were 0.31 eV off, and 0.11 eV too low on average. Works between other compounds, and the distance, are unchecked. About a fifth of the library was added after this comparison: most of its magnets, ordered alloys and semimetals, every crystal of over 24 atoms, and those with Pr, Nd or a noble gas.", "properties": {"work of separation": {"bar": "missed, with an error in a change of 1.18 J/m², against a bar of 0.45 and 1.44 for predicting no change", "least_change_taken_as_resolved": "1.45 J/m²"}, "contact potential": {"bar": "missed, with an error in a change of 0.41 eV, against a bar of 0.30 and 0.82 for predicting no change", "least_change_taken_as_resolved": "0.45 eV"}}}, "warnings": ["Cr₂AlC is taken to have no magnetic order, and so has no spin here, whether or not r²SCAN would give it a moment.", "Nothing tests how far the two crystals would react in time, or whether this interface could be grown. Other faces, endings or oxygen contents can give very different values."], "substrate": {"formula": "Cr2AlC", "space_group": "P6_3/mmc", "lattice_lengths_A": [2.824, 2.824, 12.603], "face": "(0001)", "cells_in_the_ending": 1, "outer_planes_before_relaxing": "Cr, C at 1.1 Å, Cr at 2.1 Å", "on_the_relaxed_bare_face": "each element's outermost atom lies at a depth of 0.0 Å for Cr, 1.0 Å for C and 4.2 Å for Al", "bare_work_function_eV": 4.72}, "film": {"formula": "TiGe2", "space_group": "Fddd", "lattice_lengths_A": [5.016, 8.589, 8.74], "face": "(111)", "cells_in_the_ending": 1, "outer_planes_before_relaxing": "Ge, Ge at 1.0 Å, Ti at 1.3 Å, Ti at 2.3 Å", "on_the_relaxed_bare_face": "each element's outermost atom lies at a depth of 0.0 Å for Ge and 1.1 Å for Ti", "note": "The lattice lengths are the unstrained crystal's, and the bare levels the strained film's.", "bare_work_function_eV": 4.46}, "fit": "2 cells of TiGe₂(111) on 7 of Cr₂AlC(0001), with [1-10] along [1-100], in 48.4 Å² and 92 atoms; the film is strained by +1.4% and −1.7% in the plane and +0.1% along its normal", "values": {"work_of_separation_J_per_m2": 3.8, "shortest_distance_across_A": 2.31, "contact_potential_eV": -0.26}, "standard_errors": {}, "definitions": {"work_of_separation_J_per_m2": "The energy to part the interface into two relaxed slabs, with the film still strained.", "shortest_distance_across_A": "The shortest distance between an atom of the substrate and one of the film.", "contact_potential_eV": "The film's work function less the substrate's, on the bare faces that join."}, "search": ["the learned potential PET-MAD, with D3's dispersion, relaxed 32 placings of 2 pairs of endings, and has a work of separation of 3.81 J/m² for this one", "Cr₂AlC ends, before relaxing and in one cell of its face, in Cr, C at 1.1 Å, Cr at 2.1 Å", "TiGe₂ ends, before relaxing and in one cell of its face, in Ge, Ge at 1.0 Å, Ti at 1.3 Å, Ti at 2.3 Å"], "other_endings": [], "bonding": "shortest distance across 2.31 Å (Ge–Cr, the film's atom first); contacts within 1.17 times their covalent radii and 0.7 Å of both atoms' shortest: Ge–Cr 22.7 per nm² at 2.31–2.60 Å, Ti–Cr 6.2 per nm² at 2.93–3.17 Å", "structure": {"cell_A": [[0.0, 4.892, 0.0], [-9.885, -2.446, 0.0], [0.0, 0.0, 38.4]], "symbols": "Al Cr C Cr Al Cr C Cr Al Cr C Cr Al Cr C Cr Al Cr C Cr Al Cr C Cr Al Cr C Cr Al Cr C Cr Al Cr C Cr Al Cr C Cr Al Cr C Cr Al Cr C Cr Al Cr C Cr Al Cr C Cr Ge Ge Ti Ti Ge Ge Ge Ge Ti Ti Ge Ge Ge Ge Ti Ti Ge Ge Ge Ge Ti Ti Ge Ge Ge Ge Ti Ti Ge Ge Ge Ge Ti Ti Ge Ge", "substrate_atoms": 56, "positions_from_the_learned_potential_A": [[-8.48, 1.64, 7.61], [-7.06, 0.82, 9.78], [-8.47, 0.0, 10.84], [-8.47, 1.63, 11.92], [-7.07, 0.82, 14.01], [-8.51, 1.6, 16.1], [-8.48, -0.0, 17.16], [-7.06, 0.86, 18.25], [-5.65, 1.64, 7.61], [-4.24, 0.82, 9.78], [-5.65, 0.0, 10.84], [-5.65, 1.63, 11.92], [-4.22, 0.82, 14.02], [-5.63, 1.62, 16.08], [-5.66, 0.01, 17.15], [-4.26, 0.81, 18.27], [-7.07, -0.81, 7.61], [-5.65, 3.26, 9.78], [-7.06, 2.45, 10.84], [-7.06, -0.81, 11.92], [-5.64, 3.27, 14.01], [-7.07, -0.79, 16.08], [-7.08, 2.44, 17.1], [-5.66, 3.24, 18.14], [-2.83, 1.64, 7.61], [-1.41, 0.82, 9.78], [-2.82, 0.0, 10.84], [-2.82, 1.63, 11.92], [-1.42, 0.81, 14.03], [-2.8, 1.63, 16.16], [-2.81, -0.0, 17.24], [-1.45, 0.8, 18.31], [-4.24, -0.81, 7.61], [-2.82, 3.26, 9.78], [-4.24, 2.45, 10.84], [-4.24, -0.81, 11.92], [-2.82, 3.26, 14.03], [-4.2, -0.8, 16.11], [-4.21, 2.46, 17.18], [-2.82, 3.26, 18.31], [-0.0, 1.64, 7.61], [-8.47, -1.63, 9.78], [-0.0, 0.0, 10.84], [-9.88, -0.81, 11.92], [-8.49, -1.63, 14.02], [-0.03, 1.64, 16.15], [-0.03, 4.88, 17.22], [-8.46, -1.67, 18.18], [-1.42, 4.08, 7.61], [-0.0, 3.26, 9.78], [-1.41, 2.45, 10.84], [-1.41, 4.08, 11.92], [-0.01, 3.25, 14.02], [-1.41, 4.04, 16.17], [-1.38, 2.45, 17.3], [-9.81, 0.84, 18.37], [-6.26, 1.93, 30.79], [-8.46, 0.51, 30.12], [-6.07, -0.56, 29.72], [-4.07, 1.84, 28.82], [-6.71, 1.85, 28.34], [-4.7, -0.58, 27.51], [-7.34, -0.58, 27.19], [-5.34, 1.89, 26.18], [-7.98, 1.88, 25.89], [-6.03, -0.57, 24.93], [-8.66, -0.5, 24.57], [-6.8, 1.9, 23.63], [-4.43, 0.72, 23.27], [-7.29, -0.48, 22.38], [-5.03, 3.13, 22.29], [-8.06, 2.02, 20.99], [-5.6, 1.64, 20.2], [-8.2, -0.36, 20.07], [-1.32, 0.71, 30.79], [-3.52, -0.71, 30.12], [-1.13, 3.1, 29.72], [-9.01, -1.83, 28.82], [-1.77, 0.63, 28.34], [-9.64, 0.64, 27.51], [-2.4, 3.09, 27.19], [-0.4, 0.66, 26.18], [-3.04, 0.66, 25.89], [-1.07, 3.15, 24.92], [-3.65, 3.15, 24.57], [-1.78, 0.79, 23.6], [-9.44, 1.93, 23.2], [-2.41, 3.27, 22.08], [-0.13, 1.97, 21.95], [-3.05, 0.91, 20.99], [-0.79, 4.58, 20.41], [-4.47, -0.91, 20.04]], "relaxed_positions_A": [[-8.48, 1.64, 7.61], [-7.06, 0.82, 9.78], [-8.47, 0.0, 10.84], [-8.47, 1.63, 11.92], [-7.06, 0.82, 13.99], [-8.49, 1.61, 16.06], [-8.46, -0.01, 17.11], [-7.06, 0.82, 18.2], [-5.65, 1.64, 7.61], [-4.24, 0.82, 9.78], [-5.65, 0.0, 10.84], [-5.65, 1.63, 11.92], [-4.21, 0.82, 14.0], [-5.63, 1.61, 16.05], [-5.64, -0.01, 17.13], [-4.27, 0.8, 18.23], [-7.07, -0.81, 7.61], [-5.65, 3.26, 9.78], [-7.06, 2.45, 10.84], [-7.06, -0.81, 11.92], [-5.63, 3.27, 13.99], [-7.04, -0.82, 16.05], [-7.05, 2.42, 17.08], [-5.64, 3.23, 18.12], [-2.83, 1.64, 7.61], [-1.41, 0.82, 9.78], [-2.82, 0.0, 10.84], [-2.82, 1.63, 11.92], [-1.41, 0.8, 14.01], [-2.79, 1.62, 16.13], [-2.8, -0.0, 17.21], [-1.4, 0.8, 18.27], [-4.24, -0.81, 7.61], [-2.82, 3.26, 9.78], [-4.24, 2.45, 10.84], [-4.24, -0.81, 11.92], [-2.8, 3.25, 14.01], [-4.2, -0.81, 16.08], [-4.21, 2.44, 17.14], [-2.81, 3.26, 18.23], [-0.0, 1.64, 7.61], [-8.47, -1.63, 9.78], [-0.0, 0.0, 10.84], [-9.88, -0.81, 11.92], [-8.48, -1.63, 14.0], [-0.02, 1.64, 16.11], [-0.0, 4.89, 17.18], [-8.43, -1.66, 18.11], [-1.42, 4.08, 7.61], [-0.0, 3.26, 9.78], [-1.41, 2.45, 10.84], [-1.41, 4.08, 11.92], [-0.01, 3.25, 14.0], [-1.39, 4.07, 16.13], [-1.37, 2.44, 17.24], [-9.83, 0.84, 18.29], [-6.36, 2.02, 30.76], [-8.56, 0.6, 30.08], [-6.17, -0.47, 29.68], [-4.17, 1.93, 28.78], [-6.81, 1.94, 28.31], [-4.8, -0.49, 27.47], [-7.44, -0.49, 27.16], [-5.44, 1.98, 26.14], [-8.08, 1.98, 25.85], [-6.11, -0.47, 24.89], [-8.73, -0.42, 24.48], [-6.86, 1.99, 23.59], [-4.49, 0.81, 23.21], [-7.32, -0.4, 22.29], [-5.11, 3.21, 22.23], [-8.14, 2.05, 20.91], [-5.65, 1.62, 20.15], [-8.37, -0.36, 20.02], [-1.42, 0.8, 30.76], [-3.62, -0.62, 30.08], [-1.22, 3.2, 29.68], [-9.11, -1.74, 28.78], [-1.87, 0.72, 28.31], [-9.74, 0.74, 27.47], [-2.5, 3.18, 27.16], [-0.49, 0.76, 26.14], [-3.13, 0.75, 25.85], [-1.17, 3.23, 24.85], [-3.76, 3.23, 24.55], [-1.86, 0.84, 23.55], [-9.47, 2.05, 23.15], [-2.46, 3.33, 22.2], [-0.19, 2.1, 21.97], [-3.13, 1.06, 20.92], [-0.93, 4.46, 20.39], [-4.27, -1.02, 20.01]], "largest_force_eV_per_A": 0.07}, "run_times": ["structure search with the learned potential PET-MAD and D3 (92 atoms): 124 s on 16 vCPUs (Intel Xeon).", "r²SCAN+rVV10 relaxation of a slab in our DFT code, 3 runs (36 to 92 atoms): 83 to 492 s each on 16 vCPUs (AMD EPYC, Intel Xeon).", "r²SCAN+rVV10 single point of a slab in our DFT code, 3 runs (36 to 92 atoms): 62 to 247 s each on 16 vCPUs (Intel Xeon)."]}